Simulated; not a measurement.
{"formula": "Tl2ZrI4Cl2", "space_group": "C2/m", "property": "spin–orbit splittings at the band edges", "method": {"name": "r²SCAN with spin–orbit coupling", "program": "dft", "known_error": "In our tests on 11 semiconductors with no atom heavier than tellurium, r²SCAN's split-off energies were typically 5% under the measured ones (in Carrier and Wei, arXiv:cond-mat/0403409), while its gaps are usually too narrow, and its spin splittings have had only one test against measurement (Sakano et al., arXiv:1205.3005)."}, "notes": ["The bands, and so the gap, were made self-consistent with spin–orbit coupling, with no atom moved.", "The crystal has an inversion, which with time reversal keeps every level twofold, so no band's spins are split.", "Coordinates of k are in the reciprocal axes of the conventional cell.", "The remaining notes are on the crystal's structure and ground state.", "The gap of a halide in r²SCAN+rVV10 is typically 25 to 35% too narrow, by our tests."], "caution": "The crystal's structure or ground state is in some doubt; see the notes after the results.", "structure": {"cell": {"a": 12.592, "b": 8.098, "c": 8.09, "beta": 130.46}, "sites": [["Tl", "4i", 0.2514, 0, 0.7941], ["Zr", "2a", 0, 0, 0], ["I", "8j", 0.0309, 0.2503, 0.2804], ["Cl", "4i", 0.25, 0, 0.2036]], "relaxed_in": "r²SCAN+rVV10", "starting_structure": "a calculated one from the Alexandria database"}, "values": {"r²SCAN_gap_without_the_coupling_eV": 1.98, "r²SCAN_gap_with_the_coupling_eV": 1.89, "valence_top_at": "near k = (0.33, 0, 0)", "conduction_bottom_at": "Γ", "valence_spin_splitting_meV": 0, "valence_spin_splitting_coefficient_α_eV_Å": 0, "conduction_spin_splitting_meV": 0, "conduction_spin_splitting_coefficient_α_eV_Å": 0}, "ground_state": {"method": "r²SCAN+rVV10", "program": "dft", "energy_above_hull_meV_per_atom": 10, "magnetic_order": "none"}, "notes_on_the_results": {"notes": ["Without the coupling, neither edge is a threefold level that lies clear of the other bands, so no split-off energy is given.", "The remaining notes are on the crystal's structure and ground state.", "The crystal's relaxation moved far from the starting structure."]}, "run_times": {"this_property": ["r²SCAN single point, 2 runs (9 atoms): 13 s (3×3×3 k-mesh) and 32 s (5×5×5 k-mesh) on 4 vCPUs (Intel Xeon).", "r²SCAN single point with band energies, 2 runs (9 atoms, 3×3×3 k-mesh): 9 s (bands at 5 k-points) and 39 s (bands at 75 k-points) on 4 vCPUs (Intel Xeon).", "r²SCAN+SOC single point with band energies (9 atoms, 3×3×3 k-mesh, with a search for the band edges over many further k-points): 12 s on 16 vCPUs (Intel Xeon).", "Together these used 9.4 vCPU-minutes."]}}